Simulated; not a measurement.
{"formula": "Y2FeSi", "space_group": "Amm2", "property": "orbital make-up of the electronic states", "method": {"name": "r²SCAN, with Löwdin's projections of the states", "program": "our DFT code", "known_error": "In our tests on 61 crystals, our DFT code and VASP agreed within 0.05 eV on a centre and 1 point on a share nine times in ten, but another choice of orbitals often changes a share by 10 to 60% of itself, and typically moves a centre by 0.1 eV, or by 0.3 for an early metal's d and 0.7 for a metal's p."}, "notes": ["Our DFT code projects the states on free atoms' orbitals, made orthogonal by Löwdin's method, and our own script averages over energy, so counts and shares are approximate.", "A shell's centre is the mean energy of the middle 80% of its filled states, over all its element's atoms, and its marks are the means around their 10% and 90% points. Its count includes its share of the bonds, so a formally empty shell has one too.", "Energies are from the Fermi level, and states are counted down to −12 eV, or −17 for Y 4d and Si 3p. A shell may have gaps between its marks, so its centre is a mean and needn't be a level. Weight in a distant band can pull a mark far out, and the centre too.", "Densities of states are of both spins, and are converged to about 5%, except beside narrow peaks and in dips. Those at the Fermi level are averaged over about 0.1 eV, so beside a steep edge they take in its tail.", "The rest of the states lies in shells that aren't named, such as most elements' outer s, or in no orbital, as between the atoms. Most metals' empty p shells aren't projected on, so their neighbours' counts and shares take in part of that weight.", "The d shell of Y is wide enough to take in part of the neighbours' states, so its weight in the filled states and at the Fermi level can be too high.", "The remaining notes are on the crystal's structure and ground state.", "r²SCAN puts the magnetic metals Cr, Fe and Co too low in energy beside many of their compounds, so one that has been made can seem unstable, most of all where that element is among its competing phases.", "r²SCAN can give a metal moments that are too large, or that the real one lacks, and can choose the wrong order."], "structure": {"cell": {"a": 4.071, "b": 4.027, "c": 10.883}, "sites": [["Y", "2a", 0, 0, 0], ["Y", "2b", 0.5, 0, 0.2854], ["Fe", "2a", 0, 0, 0.7037], ["Si", "2b", 0.5, 0, 0.5761]], "relaxed_in": "r²SCAN", "starting_structure": "a calculated one from the Alexandria database"}, "values": {"filled_shells": {"Y 4d": {"electrons_per_atom": 2.1, "centre_eV": -1.69, "lower_mark_eV": -5.1, "upper_mark_eV": -0.4}, "Fe 3d": {"electrons_per_atom": 6.6, "centre_eV": -2.64, "lower_mark_eV": -3.8, "upper_mark_eV": -0.6}, "Si 3p": {"electrons_per_atom": 3.3, "centre_eV": -2.37, "lower_mark_eV": -4.1, "upper_mark_eV": -0.7}}, "states_at_the_fermi_level_per_eV_per_atom": 0.17, "mean_states_per_eV_per_atom_in_ranges_from_the_fermi_level": {"−1.5 to 0 eV": 0.94, "−0.3 to 0 eV": 0.47, "0 to 0.3 eV": 0.38, "0 to 1.5 eV": 0.9}, "shares_at_the_fermi_level_percent": {"Y 4d": 50, "Fe 3d": 17, "Si 3p": 16, "the rest": 17}, "states_at_the_fermi_level_per_eV_per_atom_of_its_element": {"Y 4d": 0.17, "Fe 3d": 0.12, "Si 3p": 0.11}}, "ground_state": {"method": "r²SCAN", "program": "our DFT code", "energy_above_hull_meV_per_atom": 100, "magnetic_order": "ferromagnetic"}, "notes_on_the_results": {"notes": ["Within 1.5 eV of the Fermi level the density of states, per eV and atom and averaged over about 0.1 eV, is highest (1.45) at −0.50 eV. It stays above half of that from −1.08 to −0.23 eV. Within 1.5 eV of the Fermi level it is lowest (0.16) at +0.05 eV."]}, "run_times": {"this_property": ["Our DFT code, r²SCAN single point with density of states (4 atoms, 900 k-points, 4,624-point k-mesh for the density of states, spin-polarised): 27 s on 16 vCPUs (AMD EPYC)."]}}